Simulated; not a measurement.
{"material": "I-42d SiO₂(001), distorted by relaxation, on I4/mmm WSi₂(001)", "what": "A dielectric film's permittivity, and the inverse capacitance of its ideal interface, calculated in r²SCAN+rVV10", "check_against_measurements": "The interface capacitance from this method failed its check against measurements, so it is only an ideal, abrupt interface's and shouldn't be taken for a real device's. On six measured capacitors it did worse than guessing, being about 60 m²/F too low for two of amorphous Al₂O₃, for which sapphire stood in, and from 7 too low to 9 too high for the others. The permittivities were far better than guessing, but also missed the bars that were set beforehand: the static one through a few crystals with soft modes, and the electronic one narrowly.", "cell": {"method": "Both lattices are from r²SCAN+rVV10 in VASP, and the electrode is strained to fit the film. This is the pair's smallest fit, whose faces needn't be those that would grow. The learned potential PET-MAD, with D3's dispersion, relaxed 32 placings and chose the endings and how the two lie. r²SCAN+rVV10 in our DFT code then relaxed the stack to 0.01 eV/Å, within any symmetry that it nearly had, and with the electrode's last 3 Å held where that potential left it. The DFT runs have no spin. It wasn't searched for unstable modes, and nothing tests whether the two would react.", "film": {"bulk_lattice_lengths_A": [4.886, 4.886, 7.298], "atoms": 72, "thickness_between_outer_atoms_A": 21.1, "plane_at_the_interface_before_relaxing": "2 O"}, "electrode": {"bulk_lattice_lengths_A": [3.204, 3.204, 7.795], "atoms": 45, "thickness_between_outer_atoms_A": 10.8, "plane_at_the_interface_before_relaxing": "5 Si", "strain_in_the_plane": "−3.5% and −3.5%"}, "shortest_distance_across": "1.65 Å, from the electrode's Si to the film's O"}, "warnings": ["Some of these results are doubtful; see the notes after them."], "definitions": "The permittivity is along the film's normal. For a film of thickness t, 1/C per area is t/(ε ε₀) plus this one interface's inverse capacitance, and a capacitor's other interface adds its own. t counts from where the film would begin if all its atoms had the density of its middle, and each Å by which that plane is moved into the film adds 11.29/ε m²/F. A negative value only means that the film acts thinner than t. The added oxide thickness is the same quantity in Å of SiO₂. The electrode's imperfect screening is included. A small part of that, the Fermi level's rise within its bands, was worked out from its levels outside the program. Here t counts from 1.14 Å above the electrode's highest atom. Our DFT code's own output counts t from the input's dielectric_boundary, midway between the two sides, and lacks that small part, so it prints another value.", "with_relaxed_ions": {"method": "r²SCAN+rVV10, on 4×4 k-points with 0.15 eV of Gaussian smearing. A charged sheet over the film draws in 3×10¹² electrons per cm², and the values come from a straight line through the potential's change in the film. The ions relax in its field, at 0 K, with the film free along its normal and in shear but clamped in its plane. Constant forces cancel those that the first relaxation left.", "program": "Our DFT code (PAW, 500 eV)", "known_error": "The permittivity was a median of 4% from measurements at room temperature, on 39 crystals, but four of the five measured above 30 came out 18 to 110% too high. The inverse capacitance failed its check, and in trials on about 40 stacks a thicker film, a tighter relaxation or an electrode's finer k-mesh moved it by up to 0.8 m²/F, but for one that then fell into another structure.", "warnings": ["Some of these results are doubtful; see the notes after them."], "errors_from_the_lines_bend_and_any_leak_alone": {"permittivity": 0.05, "inverse_capacitance_m2_per_F": 0.3}, "static_permittivity": 4.09, "inverse_interface_capacitance_m2_per_F": 0.2, "added_oxide_thickness_A": 0.1, "notes_on_the_results": {"warnings": ["The gate stack's results may be inaccurate because the permittivity varies by 1.1% near the middle of the film. Use a thicker film of one material."]}}, "with_frozen_ions": {"method": "r²SCAN+rVV10, on 4×4 k-points with 0.15 eV of Gaussian smearing. A charged sheet over the film draws in 3×10¹² electrons per cm², and the values come from a straight line through the potential's change in the film. The ions are frozen.", "program": "Our DFT code (PAW, 500 eV)", "known_error": "The permittivity was 5% too high on average, against 36 measured crystals. This inverse capacitance wasn't compared with measurements. A k-mesh twice as fine moved it by up to 0.3 m²/F on ten electrodes. VASP repeated it within 0.5 on five of the six stacks that had a value in both codes.", "errors_from_the_lines_bend_and_any_leak_alone": {"permittivity": 0.005, "inverse_capacitance_m2_per_F": 0.1}, "electronic_permittivity": 2.25, "inverse_interface_capacitance_m2_per_F": 0.4, "added_oxide_thickness_A": 0.1}, "bulk_crystal": {"method": "The dielectric response of the film's bulk crystal in r²SCAN+rVV10, along the film's normal, at 0 K and in a fixed cell", "program": "our DFT code", "known_error": "Against measurements, the electronic value was 5% too high on average (41 crystals). The static one was a median of 5% off (43), but up to 60% too high where a mode is soft, and over three times too high in rutile.", "pressure_at_this_lattice_GPa": -0.3, "static_permittivity": 4.02, "electronic_permittivity": 2.21}, "structure": {"about": "As relaxed above. The first 72 atoms are the film's.", "cell_in_the_plane_A": [[4.886, 4.886], [-4.886, 4.886]], "symbols": "O Si O O Si O O Si O O Si O O Si O O Si O O Si O O Si O O Si O O Si O O Si O O Si O O Si O O Si O O Si O O Si O O Si O O Si O O Si O O Si O O Si O O Si O O Si O O Si O Si W Si Si W Si Si W Si Si W Si Si W Si Si W Si Si W Si Si W Si Si W Si Si W Si Si W Si Si W Si Si W Si Si W Si Si W Si", "positions_A": "-1.00 7.39 39.27; -0.25 8.03 38.12; 1.38 2.12 37.23; -1.17 8.33 36.75; -2.44 7.60 36.12; 1.62 3.80 35.24; -2.02 6.35 35.19; 2.14 5.14 34.49; 3.40 4.77 33.56; -3.90 4.62 34.44; 0.06 -0.01 33.14; -0.88 6.29 31.83; 0.33 3.94 31.71; 0.10 2.40 31.30; 1.07 2.07 30.06; -1.43 8.15 30.10; 2.27 2.68 29.17; 1.72 3.90 28.26; -2.06 6.38 28.23; 2.24 5.18 27.42; 3.41 4.75 26.40; -3.89 4.65 27.31; 0.08 -0.01 25.99; -0.94 6.28 24.91; 0.36 3.96 24.74; 0.09 2.47 24.20; 0.99 2.23 22.88; -1.42 8.05 23.04; 2.29 2.68 22.03; 1.95 3.93 21.08; -2.11 6.33 21.12; 2.31 5.30 20.32; 3.55 5.15 19.30; -3.68 4.62 19.84; 0.06 9.51 18.70; 1.06 3.54 18.29; 0.38 -0.14 38.31; 0.19 1.30 37.80; 1.09 7.29 37.50; -1.20 2.01 37.78; -2.41 2.45 36.74; -2.05 3.91 36.15; 2.59 6.28 35.53; -2.34 4.81 34.85; -1.41 4.39 33.60; 0.93 5.69 33.59; -0.26 5.07 32.69; 0.43 1.45 32.57; 0.35 8.66 32.00; -0.25 7.53 31.01; 0.95 6.99 30.08; -1.43 2.11 30.87; 2.47 7.29 29.63; -2.21 3.94 29.17; 2.82 6.32 28.39; -2.38 4.85 27.85; -1.34 4.39 26.70; 0.97 5.74 26.59; -0.24 5.08 25.74; 0.45 1.43 25.37; 0.37 8.62 24.89; -0.28 7.45 24.00; 0.91 6.81 23.13; -1.47 2.26 23.82; 2.36 7.31 22.62; -2.58 3.98 22.15; 2.79 6.42 21.37; -2.36 4.77 20.77; -1.07 4.16 20.00; 0.95 5.76 19.54; -0.05 4.66 18.83; -0.20 7.96 18.20; 0.61 0.77 6.00; -0.37 2.73 7.38; 0.61 0.77 8.63; -0.38 2.73 9.96; 0.61 0.78 11.30; -0.38 2.73 12.62; 0.59 0.79 13.96; -0.44 2.73 15.26; 0.56 0.77 16.65; -1.35 4.68 6.00; -2.33 6.63 7.38; -1.35 4.68 8.63; -2.33 6.63 9.96; -1.35 4.68 11.30; -2.33 6.63 12.63; -1.33 4.71 13.96; -2.34 6.65 15.33; -1.23 4.89 16.79; -0.37 7.61 6.00; 3.54 4.68 7.38; -0.37 7.61 8.63; 3.54 4.68 9.96; -0.37 7.60 11.29; 3.54 4.67 12.63; -0.34 7.60 13.94; 3.53 4.64 15.18; -0.30 7.59 16.59; 2.56 6.64 6.00; -3.30 3.70 7.38; 2.56 6.63 8.63; -3.31 3.70 9.96; 2.56 6.64 11.29; -3.30 3.72 12.63; 2.55 6.62 13.94; -3.26 3.75 15.19; 2.56 6.59 16.55; 1.59 3.71 6.00; 0.60 5.66 7.38; 1.58 3.70 8.63; 0.61 5.65 9.96; 1.58 3.70 11.30; 0.61 5.65 12.62; 1.56 3.68 13.95; 0.64 5.65 15.25; 1.44 3.61 16.67"}, "notes_on_the_results": {"warnings": ["In the film's middle, bonds have changed by 0.00 Å rms and the spacing by −3.5%. So it is no longer quite the named crystal."]}, "run_times": ["structure search with the learned potential PET-MAD and D3 (117 atoms): 388 s on 16 vCPUs (AMD EPYC).", "r²SCAN+rVV10 relaxation of the stack in our DFT code (117 atoms): 1,266 s on 16 vCPUs (AMD EPYC).", "r²SCAN+rVV10 gating of the stack with frozen ions in our DFT code (117 atoms): 436 s on 16 vCPUs (AMD EPYC).", "r²SCAN+rVV10 gating of the stack with relaxed ions in our DFT code (117 atoms): 1,579 s on 32 vCPUs (AMD EPYC).", "r²SCAN+rVV10 dielectric response of the bulk crystal in our DFT code (6 atoms): 30 s on 16 vCPUs (AMD EPYC)."]}